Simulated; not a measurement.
{"formula": "AuSn2Bi", "space_group": "R3m", "property": "orbital make-up of the electronic states", "method": {"name": "r²SCAN+rVV10, with Löwdin's projections of the states", "program": "our DFT code", "known_error": "In our tests on 61 crystals, our DFT code and VASP agreed within 0.05 eV on a centre and 1 point on a share nine times in ten, but another choice of orbitals often changes a share by 10 to 60% of itself, and typically moves a centre by 0.1 eV, or by 0.3 for an early metal's d and 0.7 for a metal's p."}, "notes": ["Our DFT code projects the states on free atoms' orbitals, made orthogonal by Löwdin's method, and our own script averages over energy, so counts and shares are approximate.", "A shell's centre is the mean energy of the middle 80% of its filled states, over all its element's atoms, and its marks are the means around their 10% and 90% points. Its count includes its share of the bonds, so a formally empty shell has one too.", "Energies are from the Fermi level, and states are counted down to −12 eV, or −17 for Sn 5s, Sn 5p, Bi 6s and Bi 6p. A shell may have gaps between its marks, so its centre is a mean and needn't be a level. Weight in a distant band can pull a mark far out, and the centre too.", "Densities of states are of both spins, and are converged to about 5%, except beside narrow peaks and in dips. Those at the Fermi level are averaged over about 0.1 eV, so beside a steep edge they take in its tail.", "The rest of the states lies in shells that aren't named, such as most elements' outer s, or in no orbital, as between the atoms. Most metals' empty p shells aren't projected on, so their neighbours' counts and shares take in part of that weight.", "These states are calculated without spin–orbit coupling, which would split Au 5d, Bi 6p and Sn 5p."], "structure": {"cell": {"a": 4.28, "c": 20.334}, "sites": [["Au", "3a", 0, 0, 0], ["Sn", "3a", 0, 0, 0.3992], ["Sn", "3a", 0, 0, 0.5976], ["Bi", "3a", 0, 0, 0.8348]], "relaxed_in": "r²SCAN+rVV10", "starting_structure": "a calculated one from the Alexandria database"}, "values": {"filled_shells": {"Au 5d": {"electrons_per_atom": 9.6, "centre_eV": -5.02, "lower_mark_eV": -6.2, "upper_mark_eV": -3.8}, "Sn 5s": {"electrons_per_atom": 1.7, "centre_eV": -6.88, "lower_mark_eV": -9.7, "upper_mark_eV": -1.8}, "Sn 5p": {"electrons_per_atom": 2.5, "centre_eV": -3.2, "lower_mark_eV": -8.2, "upper_mark_eV": -0.5}, "Bi 6s": {"electrons_per_atom": 1.8, "centre_eV": -10.81, "lower_mark_eV": -12.1, "upper_mark_eV": -5.3}, "Bi 6p": {"electrons_per_atom": 3.1, "centre_eV": -2.75, "lower_mark_eV": -7.1, "upper_mark_eV": -0.4}}, "states_at_the_fermi_level_per_eV_per_atom": 0.56, "mean_states_per_eV_per_atom_in_ranges_from_the_fermi_level": {"−1.5 to 0 eV": 0.5, "−0.3 to 0 eV": 0.58, "0 to 0.3 eV": 0.47, "0 to 1.5 eV": 0.43}, "shares_at_the_fermi_level_percent": {"Sn 5p": 45, "Bi 6p": 32, "Sn 5s": 10, "Au 5d": 5, "Bi 6s": 2, "the rest": 7}, "states_at_the_fermi_level_per_eV_per_atom_of_its_element": {"Au 5d": 0.12, "Sn 5s": 0.11, "Sn 5p": 0.5, "Bi 6s": 0.037, "Bi 6p": 0.71}}, "ground_state": {"method": "r²SCAN+rVV10", "program": "our DFT code", "energy_above_hull_meV_per_atom": 103, "magnetic_order": "none"}, "notes_on_the_results": {"notes": ["Within 1.5 eV of the Fermi level the density of states, per eV and atom and averaged over about 0.1 eV, is highest (0.58) at −0.10 eV. Within 1.5 eV of the Fermi level it is lowest (0.35) at +0.40 eV."]}, "run_times": {"this_property": ["Our DFT code, r²SCAN+rVV10 single point with density of states (4 atoms, 10×10×10 k-mesh, 18×18×18 k-mesh for the density of states): 44 s on 16 vCPUs (Intel Xeon)."]}}